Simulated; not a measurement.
{"formula": "TiCo6Ga5", "space_group": "Cmmm", "property": "electric field gradients and quadrupole couplings", "method": {"name": "r²SCAN", "program": "dft", "known_error": "In our tests on 74 crystals, none a known magnet or with a U, 83 quadrupole couplings lay typically 10% from the measured ones, but small ones can be far off, and in four salts with nearly degenerate d orbitals Fe's Mössbauer splittings were mostly 1.6 to 3 times too large."}, "notes": ["The gradients are for atoms at rest. Vzz is the tensor's principal value of largest size. A coupling is the size of eQVzz/h, for the isotope's tabulated quadrupole moment Q (Stone, IAEA, INDC(NDS)-0833, 2021). A site's number counts its element's sites in the structure's order.", "The gradients are those of the magnetic state, whose order, uneven filling of the orbitals or slight distortion can give a site a gradient or an asymmetry that the structure's symmetry forbids. Where it makes a site's atoms differ, the largest is given. An NQR line leaves out the hyperfine field of that order, which would split it.", "The remaining notes are on the crystal's structure and ground state.", "r²SCAN puts the magnetic metals Cr, Fe and Co too low in energy beside many of their compounds, so one that has been made can seem unstable, most of all where that element is among its competing phases.", "r²SCAN can give a metal moments that are too large, or that the real one lacks, and can choose the wrong order."], "caution": "Some of these results are doubtful; see the notes after them.", "structure": {"cell": {"a": 4.105, "b": 12.33, "c": 5.632}, "sites": [["Ti", "2a", 0, 0, 0], ["Co", "4l", 0, 0.5, 0.2553], ["Co", "8n", 0, 0.1675, 0.2514], ["Ga", "2d", 0, 0, 0.5], ["Ga", "4i", 0, 0.336, 0], ["Ga", "4j", 0, 0.3336, 0.5]], "relaxed_in": "r²SCAN", "starting_structure": "a calculated one from the Alexandria database"}, "values": {"sites": {"Ti": {"Vzz_1e21_V_per_m2": -0.36, "asymmetry": 0.0, "isotope": "49Ti", "quadrupole_coupling_size_MHz": 2.14, "highest_NQR_line_MHz": 0.458}, "Co1": {"Vzz_1e21_V_per_m2": 2.14, "asymmetry": 0.66, "isotope": "59Co", "quadrupole_coupling_size_MHz": 21.7, "highest_NQR_line_MHz": 4.43}, "Co2": {"Vzz_1e21_V_per_m2": 1.77, "asymmetry": 0.67, "isotope": "59Co", "quadrupole_coupling_size_MHz": 18.0, "highest_NQR_line_MHz": 3.67}, "Ga1": {"Vzz_1e21_V_per_m2": -4.57, "asymmetry": 0.14, "Vzz_axis": "along c", "isotope": "69Ga", "quadrupole_coupling_size_MHz": 18.9, "highest_NQR_line_MHz": 9.48}, "Ga2": {"Vzz_1e21_V_per_m2": 2.83, "asymmetry": 0.39, "Vzz_axis": "along c", "isotope": "69Ga", "quadrupole_coupling_size_MHz": 11.7, "highest_NQR_line_MHz": 5.99}, "Ga3": {"Vzz_1e21_V_per_m2": 0.89, "asymmetry": 0.35, "Vzz_axis": "along c", "isotope": "69Ga", "quadrupole_coupling_size_MHz": 3.68, "highest_NQR_line_MHz": 1.88}}}, "ground_state": {"method": "r²SCAN", "program": "dft", "energy_above_hull_meV_per_atom": 5, "magnetic_order": "antiferromagnetic"}, "notes_on_the_results": {"notes": ["By Löwdin's projections, Ga1's p orbital along the axis of Vzz holds 0.98 electrons, and the two across it 0.82 each on average; Ga2's p orbital along the axis of Vzz holds 0.79 electrons, and the two across it 0.89 each on average; Ga3's p orbital along the axis of Vzz holds 0.81 electrons, and the two across it 0.83 each on average. These counts move charge from anions to cations, so they compare only between sites with like neighbours, and to about 0.03 electron. In our tests an imbalance of under 0.2 electron followed the gradient poorly.", "At Ti, Co1 and Co2, a coarser mesh of k-points may change the gradient by up to a quarter, or by 0.04 × 10²¹ V/m² where it is small."]}, "run_times": {"this_property": ["r²SCAN single point with electric field gradients, 2 runs (12 atoms, spin-polarised): 1.9 min (576 k-points) and 2.9 min (1,344 k-points) on 16 vCPUs (AMD EPYC).", "r²SCAN single point (12 atoms, 576 k-points, spin-polarised): 1.8 min on 16 vCPUs (AMD EPYC).", "Together these used 1.8 vCPU-hours."]}}